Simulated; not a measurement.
{"formula": "YFe6As4", "space_group": "P-6m2", "property": "magnetocrystalline anisotropy and orbital moments", "method": {"name": "r²SCAN with spin–orbit coupling, in the projected form, by second variation, summed by tetrahedra, without the spins' canting", "program": "dft", "known_error": "On 20 ferromagnetic metals in our tests, given their measured structures and orders, it had the measured easy direction for 16 and the anisotropy constant within a factor of two for 10, but another order can reverse its sign. r²SCAN has no unique form for spins that can tilt. On 60 random magnets with small cells, in the DFT code but with smearing, older PAW data and coarser k-meshes, the spin–orbit part in its multicollinear form, which we trust less, differed from the projected form's by a median of 21%, and had the other sign for 6."}, "notes": ["The anisotropy is for 0 K, and includes the dipolar energy. We haven't tested the orbital moments against measurements.", "The remaining notes are on the crystal's structure and ground state.", "r²SCAN puts the magnetic metals Cr, Fe and Co too low in energy beside many of their compounds, so one that has been made can seem unstable, most of all where that element is among its competing phases.", "r²SCAN can give a metal moments that are too large, or that the real one lacks, and can choose the wrong order."], "caution": "The crystal's structure or ground state is in some doubt; see the notes after the results.", "values": {"anisotropy_constant_MJ_per_m3": 0.12, "anisotropy_energy_meV_per_magnetic_atom": 0.021, "easy_axis": "[−0.17 −0.35 1]", "hard_axis": "[0.50 1 0.87]", "direction_is_clear_of_the_k_point_error": true, "orbital_moments_μB": {"spins along [−0.17 −0.35 1]": {"Y": 0.0, "Fe1": 0.07, "Fe2": 0.07}, "spins along a": {"Y": 0.003, "Fe1": 0.066, "Fe2": 0.069}}}, "structure": {"cell": {"a": 6.997, "c": 3.851}, "sites": [["Y", "1a", 0, 0, 0], ["Fe", "3j", 0.5478, 0.4522, 0], ["Fe", "3k", 0.2107, 0.7893, 0.5], ["As", "1c", "1/3", "2/3", 0], ["As", "3k", 0.8197, 0.1803, 0.5]], "relaxed_in": "r²SCAN", "starting_structure": "a calculated one from the Alexandria database"}, "ground_state": {"method": "r²SCAN", "program": "dft", "energy_above_hull_meV_per_atom": 128, "magnetic_order": "antiferromagnetic"}, "notes_on_the_results": {"notes": ["In the calculated order, spins are parallel out to 2.57 Å, and opposed in half of the Fe1–Fe2 pairs at 2.97 Å and in all of the Fe1–Fe1 pairs at 3.85 Å. An element's sites are numbered as they come in the structure. The real crystal's pattern can be another.", "Spin–orbit coupling is added to the collinear state by second variation. In r²SCAN the spin moments within atomic spheres are Fe1 ±2.79 and ±2.74; Fe2 ±2.42 and ±2.37 μB.", "The easiest direction is [−0.17 −0.35 1]. Spins along a cost 0.0211 meV per magnetic atom more, and along [0.50 1 0.87], the hardest, 0.0771. The barrier between the first two is K = 0.124 MJ/m³, to within about 0.025 from the k-points and how they are summed. The order has less symmetry than the crystal, and this is for the domain whose spins are reversed by the shortest step along [110] and kept by that along a.", "In meV per magnetic atom, the energy along a less that along [−0.17 −0.35 1] is made of +0.0314 from spin–orbit coupling in second variation with smearing, +0.0084 from removing the smearing and −0.0187 from the dipolar fields between the atoms (without a sample's shape). Half the change in each element's spin–orbit energy is Y +0.0032, Fe +0.0215, As +0.0077. That splits what two elements cause together equally between them, and would add up to the first part if second order were exact.", "Orbital moments are means over a site's atoms, projected on orthogonalised (Löwdin) atomic orbitals, in second variation, and positive where parallel to the atom's spin.", "The dipolar part is summed over the spin density of the run without spin–orbit coupling. It leaves out each atom's field on itself, taking an atom to be all the points that lie nearest to it. With touching spheres as the atoms, it would be −0.0191 meV per magnetic atom, in place of −0.0187.", "In its projected form, r²SCAN sees the spin density only along the direction that is being tested, so a tilt of the spins away from that direction has no exchange field. Symmetry lets the spins cant when they lie along some of these directions. The projected form leaves out the energy of that canting, which can exceed the whole anisotropy, and reverse its sign.", "The finest k-mesh has 1,080 points. The directions' energies are summed on it by tetrahedra, which have no smearing but converge more slowly with the k-mesh. The density, the spin and orbital moments and the elements' shares have a Gaussian smearing of 0.1 eV. The PAW data and the cutoff, of 561 eV, are the defaults of the DFT code.", "The remaining notes are on the crystal's structure and ground state.", "A non-collinear magnetic order, of which none was calculated, is likely to be lower.", "In its magnetic order, a distortion strains the crystal by up to 0.5% and shifts atoms by up to 0.03 Å, which is averaged out in the structure that is given."]}, "run_times": {"this_property": ["r²SCAN single point (22 atoms, 135 k-points, spin-polarised): 8.6 min on 16 vCPUs (Intel Xeon).", "NumPy and SciPy, dipolar sum over the spin density: 35 s on 16 vCPUs (Intel Xeon).", "r²SCAN single point with force-theorem magnetic anisotropy, continued from the converged state (22 atoms, 135 k-points, 1,080-point k-mesh for the non-self-consistent bands, spin-polarised): 62 min on 16 vCPUs (Intel Xeon).", "Together these used 19 vCPU-hours."]}}